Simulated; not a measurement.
{"formula": "NaCoRuCl6", "space_group": "C2", "property": "Bader charges", "method": {"name": "r²SCAN+U (U = 2.3 eV on Co), with Bader's analysis of the density", "program": "our DFT code", "known_error": "In our tests on over 100 crystals, our DFT code's and VASP's mean charges of an element differed by 0.01 e in the median, and by about 0.3 e at most, in perchlorates, where our DFT code's match a calculation with all the electrons."}, "notes": ["A Bader charge is not an oxidation state: in a salt it's usually smaller, and in an alloy it also counts how the atoms share the space.", "Our own script averages the atoms' charges, and gives any maximum of the density on a bond between two like atoms of a non-metal or metalloid to those atoms.", "The remaining notes are on the crystal's structure and ground state.", "The crystal's structure is within 0.1 Å of space group P312.", "r²SCAN+U can choose the wrong magnetic order, or give one to a crystal that really has none.", "With a U, an order of the d orbitals can distort a crystal far more than it really does."], "caution": "The crystal's structure or ground state is in some doubt; see the notes after the results.", "structure": {"cell": {"a": 6.244, "b": 10.713, "c": 6.134, "beta": 90.52}, "sites": [["Na", "2a", 0, 0, 0], ["Co", "2b", 0, 0.6714, 0.5], ["Ru", "2b", 0, 0.334, 0.5], ["Cl", "4c", 0.1365, 0.4986, 0.7231], ["Cl", "4c", 0.1713, 0.1863, 0.7215], ["Cl", "4c", 0.1858, 0.8249, 0.7211]], "relaxed_in": "r²SCAN+U (U = 2.3 eV on Co)", "starting_structure": "a calculated one from the Alexandria database"}, "values": {"mean_charges_e": {"Na": 0.9, "Co": 1.28, "Ru": 1.23, "Cl": -0.57}, "mean_basin_volumes_Å3": {"Na": 9.7, "Co": 10.6, "Ru": 13.5, "Cl": 28.5}}, "ground_state": {"method": "r²SCAN+U", "program": "our DFT code", "energy_above_hull_meV_per_atom": 14, "magnetic_order": "antiferromagnetic"}, "notes_on_the_results": {"notes": ["The remaining notes are on the crystal's structure and ground state.", "The crystal's relaxation began in space group P312 with 9 atoms in the primitive cell, and didn't keep that symmetry.", "The crystal has moments on Ru, which has no U, and in our tests on such compounds the gap in r²SCAN+U was typically a third of HSE06's.", "The ground state leaves out spin–orbit coupling, which is strong on Ru, and can change or remove the moments, and with them the order and any gap."]}, "run_times": {"this_property": ["Our DFT code, r²SCAN+U single point with Bader charges (18 atoms, 90 k-points, spin-polarised): 23 s on 16 vCPUs (AMD EPYC)."]}}